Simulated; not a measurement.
{"material": "an amorphous solid of 31.2% In₂O₃, 31.2% Ga₂O₃, 37.5% ZnO by moles", "nominal_atomic_percent": {"Ga": 16.13, "In": 16.13, "O": 58.06, "Zn": 9.68}, "how_its_cells_were_made": "The learned potential PET-MAD-S 1.6 cooled 6 melts of about 99 atoms (starting temperature 3100 to 3700 K) at 68 to 82 K/ps, with its pressure corrected to DFT's, to 45% of their starting temperature, and then to 300 K in a few ps. VASP, in r²SCAN+rVV10 without spin, then relaxed each glass's atoms and volume at 0 K. Springs kept the hot anions from pairing. So fast a quench leaves more disorder than a real glass has, and the composition may really crystallise or unmix.", "cell": "Number 5 of 6. One cell's values scatter about the glass's.", "atoms_in_the_cell": {"Ga": 16, "In": 16, "O": 57, "Zn": 9}, "structure": {"method": "A learned potential's quench, last relaxed in r²SCAN+rVV10 by our DFT code.", "cubic_cell_side_angstrom": 10.669, "positions_angstrom": {"Ga": [[6.0, 2.06, 5.49], [8.99, 8.75, 2.75], [1.08, 0.58, 2.18], [9.71, 4.01, 8.96], [1.77, 3.16, 3.94], [6.41, 7.45, 3.71], [4.03, 2.18, 1.83], [6.02, 5.63, 5.88], [2.81, 10.41, 7.89], [0.85, 6.56, 8.19], [4.86, 5.26, 1.79], [8.84, 9.11, 5.68], [5.94, 9.32, 6.11], [1.08, 7.4, 2.01], [5.32, 10.01, 9.29], [3.48, 3.86, 6.17]], "In": [[9.84, 2.96, 1.6], [9.07, 5.69, 6.11], [6.94, 3.6, 0.35], [7.41, 4.1, 3.72], [1.67, 4.64, 0.64], [8.38, 0.05, 0.17], [6.47, 0.01, 3.25], [0.61, 9.19, 10.2], [3.75, 4.66, 9.04], [3.72, 9.73, 1.79], [8.3, 0.66, 7.77], [3.79, 7.4, 7.16], [1.33, 8.82, 5.01], [9.55, 1.86, 4.86], [9.07, 6.56, 0.56], [6.6, 6.01, 9.15]], "O": [[5.71, 3.81, 9.25], [0.1, 0.32, 0.55], [5.89, 3.91, 5.08], [10.23, 1.35, 2.94], [10.23, 8.41, 1.4], [2.08, 5.94, 9.53], [5.44, 3.49, 1.89], [9.74, 2.37, 8.08], [1.78, 7.29, 6.72], [4.4, 5.33, 6.81], [0.95, 2.24, 5.32], [6.07, 5.88, 0.57], [8.29, 4.32, 1.9], [2.49, 10.16, 6.1], [0.18, 3.41, 10.33], [2.55, 4.59, 4.78], [1.55, 1.05, 8.52], [6.84, 0.3, 9.44], [7.37, 9.0, 4.47], [7.37, 1.82, 4.13], [2.21, 8.42, 0.93], [4.72, 9.32, 7.62], [3.11, 5.76, 1.68], [5.14, 6.04, 3.44], [0.19, 5.9, 1.4], [5.35, 0.13, 5.08], [8.42, 2.12, 0.25], [2.47, 3.67, 7.72], [3.31, 3.34, 0.11], [7.82, 7.37, 2.22], [2.64, 0.94, 1.11], [4.82, 8.95, 0.01], [4.24, 2.18, 6.28], [7.27, 5.7, 7.25], [9.49, 10.12, 9.13], [9.44, 0.2, 6.06], [10.44, 5.12, 7.66], [4.59, 6.68, 9.0], [10.05, 8.88, 4.23], [6.87, 1.94, 7.09], [1.76, 7.3, 3.69], [7.49, 9.37, 7.12], [4.13, 0.78, 8.94], [8.39, 4.92, 9.89], [2.09, 10.15, 3.3], [10.4, 7.43, 9.4], [2.3, 8.99, 8.95], [5.32, 7.59, 5.64], [7.66, 7.72, 9.99], [7.46, 6.11, 4.66], [9.54, 7.67, 6.66], [5.14, 0.69, 1.81], [1.1, 3.4, 2.28], [5.42, 8.73, 2.66], [3.3, 2.16, 3.55], [8.07, 10.17, 2.05], [9.16, 3.93, 4.94]], "Zn": [[8.78, 8.27, 8.44], [3.2, 6.08, 3.74], [2.7, 1.71, 9.96], [6.3, 7.94, 0.9], [5.37, 2.14, 8.24], [1.02, 2.48, 7.22], [10.65, 1.45, 9.62], [3.35, 0.75, 4.91], [3.29, 7.63, 10.15]]}}, "density": {"method": "The volume that VASP's r²SCAN+rVV10 gave after the learned potential's quench.", "known_error": "It was 4% from the measured density (root mean square) in 45 oxide glasses and dense films.", "g_per_cm3": 6.09}, "thermal_conductivity": {"method": "Calculated by the harmonic theory of Allen and Feldman, in r²SCAN+rVV10 without spin, by our plane-wave PAW DFT code. That relaxed the cell's atoms again at its volume, to 0.003 eV/Å, and found its force constants by perturbation theory, at 500 eV and Γ. They were interpolated to 4×4×4 wavevectors, with the long-ranged forces of the Born charges. A mode's diffusivity sums its couplings to the others by the heat flux, and we gave that sum's delta function a Gaussian's standard deviation of 1 meV, which is four spacings of the lower half of the modes. The modes have Bose–Einstein statistics, and the structure is frozen at every temperature. Anharmonicity, the long free paths of sound waves, any electrons' heat and a film's interfaces are left out.", "known_error": "It usually reads low, and it failed its check on films. For about 55 bulk oxide glasses at room temperature, it gave a median 0.8 of the measured value, and 0.65 to 1.1 for eight in ten. About a quarter of those were measured as diffusivities, which we multiplied by our own heat capacities. For 19 oxide and nitride films the median was 0.8 too, but that range was 0.5 to 1.6, and it predicted the changes between one laboratory's films no better than assuming none. In–Zn and In–Ga–Zn oxides read 0.45 to 0.75, and no oxide of Hf or Zr could be checked. Other temperatures are nearly unchecked, and the cold values can be much lower still, as Si₃N₄'s was at 100 K.", "at_300_k_w_per_m_k": 0.801, "along_x_y_and_z_at_300_k_w_per_m_k": [0.835, 0.747, 0.822], "by_temperature_w_per_m_k": {"100 K": 0.452, "150 K": 0.593, "200 K": 0.689, "250 K": 0.755, "300 K": 0.801, "400 K": 0.857, "500 K": 0.888, "600 K": 0.906}}, "dielectric_response": {"method": "Perturbation theory in r²SCAN+rVV10 by our DFT code, on a shifted 2×2×2 mesh, with the ions' part from the harmonic modes at Γ. One soft mode can dominate that part in a cell.", "known_error": "These weren't themselves checked against measurements. In 356 oxide cells both constants were a median 2% above those of a method in VASP, whose static constant erred by about 25% against measured oxides. That one was 1.6 to 1.8 times too high for five of nine films with much La or Zr, and only 0.4 to 0.6 of the four highest measured constants, those of Nb₂O₅, SrTa₂O₆, LaLuO₃ and a bismuth borate.", "electronic_dielectric_constant": 4.09, "static_dielectric_constant": 15.1, "mean_born_charges_e": {"Ga": 2.95, "In": 3.25, "O": -2.08, "Zn": 2.17}}, "run_times": ["r²SCAN+rVV10 relaxation, perturbation theory with a field and Allen–Feldman sums in our DFT code (98 atoms): 564 s on 16 vCPUs (AMD EPYC)."]}